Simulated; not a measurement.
{"formula": "Pd8Zn2In", "space_group": "Immm", "property": "relaxed structure and formation energy", "method": {"name": "r²SCAN", "program": "dft", "known_error": "On alloys and other crystals with few anions or none in our tests, it missed measured formation enthalpies by 0.05 eV per atom and volumes by 1.5% on average. Its competing phases and elements may have used any of our builds. Put on one zero, their energies agreed within 0.13 meV per atom in nine of ten, but about one magnetic run in fifty ended in another state."}, "notes": ["A learned potential took the relaxation's first steps, and DFT finished it. No distortion of lower symmetry was looked for, except any that an order of spins or orbitals brings, so the crystal may be unstable against one.", "The hull is built from a list of measured and predicted phases of these elements, in the same method. Most of those were relaxed by a learned potential and then loosely by DFT, which in a few left the potential's cell as it was.", "In our tests the cohesive energies of 22 transition metals missed by 0.4 eV per atom on average, and a compound carries its elements' errors in proportion.", "The states at the Fermi level are averaged over about 0.1 eV.", "A label such as Pd1 counts that element's sites, in the structure's order.", "The formation energy is relative to fcc Pd (ferromagnetic in r²SCAN, unlike the real metal; the moments lower that metal by about 10 meV per Pd atom), hcp Zn and tetragonal In."], "values": {"formation_energy_eV_per_atom": -0.375, "energy_above_hull_meV_per_atom": 75, "cohesive_energy_eV_per_atom": 3.84, "band_gap_eV": 0.0, "states_at_fermi_level_per_eV_per_atom": 0.44, "unenhanced_sommerfeld_coefficient_mJ_per_K2_per_mol_of_atoms": 1.04, "density_g_per_cm3": 10.71, "volume_Å3_per_atom": 15.47, "magnetic_order": "none", "dimensions_of_bonding": 3, "is_polar": false, "nearest_neighbours_Å": {"Pd–Zn": 2.57, "Pd–Pd": 2.67, "Pd–In": 2.73}, "neighbours": {"Pd1": "7 Pd (1 at 2.67, 2 at 2.76 and 4 at 2.86 Å), 2 Zn at 2.68 Å and 2 In at 2.90 Å", "Pd2": "8 Pd (2 at 2.71, 2 at 2.76 and 4 at 2.81 Å), 2 In at 2.78 Å and 2 Zn at 2.82 Å [cuboctahedron]", "Pd3": "3 Zn (2 at 2.57 and 1 at 2.62 Å), 8 Pd at 2.71 to 3.02 Å and 1 In at 2.73 Å", "Zn": "10 Pd at 2.57 to 2.82 Å", "In": "12 Pd (4 at 2.73, 4 at 2.78 and 4 at 2.90 Å) [cuboctahedron]"}, "shortest_distances_of_other_pairs_Å": {"Zn–In": 3.77}, "lowest_mixture_of_other_formulas": [{"formula": "Pd2Zn", "space_group": "Pnma", "share_of_atoms": 0.545, "formation_energy_eV_per_atom": -0.48, "structure_is_from": "the Materials Project"}, {"formula": "Pd4In", "space_group": "I4/m", "share_of_atoms": 0.455, "formation_energy_eV_per_atom": -0.414, "structure_is_from": "our own calculations"}], "energy_above_that_mixture_meV_per_atom": 75}, "structure": {"cell": {"a": 4.131, "b": 6.757, "c": 12.191}, "sites": [["Pd", "4g", 0, 0.3023, 0], ["Pd", "4i", 0, 0, 0.1522], ["Pd", "8l", 0, 0.2195, 0.3385], ["Zn", "4j", 0.5, 0, 0.3095], ["In", "2b", 0, 0.5, 0.5]], "relaxed_in": "r²SCAN", "before_relaxation": {"source": "a calculated one from the Alexandria database", "space_group": "Immm", "cell": {"a": 4.179, "b": 6.841, "c": 12.286}, "sites": [["Pd", "4g", 0, 0.3027, 0], ["Pd", "4i", 0, 0, 0.1521], ["Pd", "8l", 0, 0.2188, 0.3392], ["Zn", "4j", 0.5, 0, 0.3085], ["In", "2b", 0, 0.5, 0.5]]}}, "notes_on_the_results": {"notes": ["Another structure of this formula, one from Alexandria in space group C2/m, lies 50 meV per atom below the crystal. That structure has a formation energy of −0.425 eV per atom and 15.0 Å³ per atom, and is listed with 11 atoms in its primitive cell. On its own mesh of k-points, that structure's gap is zero in r²SCAN.", "No lower state came from starting with parallel spins."]}, "run_times": {"relaxation_and_ground_state": ["The learned potential PET-MAD, first guess at the structure, which DFT may not use (11 atoms): 11 s on 4 vCPUs (AMD EPYC).", "r²SCAN single point, 5 runs (11 atoms): from 14 s (192 k-points, light settings) to 54 s (480 k-points) on 4 vCPUs (Intel Xeon), summing to 2.7 min.", "r²SCAN relaxation (11 atoms, 243 k-points, 5 steps): 15 s on 16 vCPUs (Intel Xeon).", "r²SCAN single point with band energies (11 atoms, 300 k-points, bands at 233 k-points): 26 s on 16 vCPUs (Intel Xeon).", "Together these used 22 vCPU-minutes."]}}